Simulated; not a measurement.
{"formula": "KMnF4", "space_group": "P2_1/c", "property": "electric field gradients and quadrupole couplings", "method": {"name": "r²SCAN+U (U = 1.7 eV on Mn)", "program": "dft", "known_error": "In our tests on 74 crystals, none a known magnet or with a U, 83 quadrupole couplings lay typically 10% from the measured ones, but small ones can be far off, and in four salts with nearly degenerate d orbitals Fe's Mössbauer splittings were mostly 1.6 to 3 times too large."}, "notes": ["The gradients are for atoms at rest. Vzz is the tensor's principal value of largest size. A coupling is the size of eQVzz/h, for the isotope's tabulated quadrupole moment Q (Stone, IAEA, INDC(NDS)-0833, 2021). A site's number counts its element's sites in the structure's order.", "The gradients are those of the magnetic state, whose order, uneven filling of the orbitals or slight distortion can give a site a gradient or an asymmetry that the structure's symmetry forbids. Where it makes a site's atoms differ, the largest is given. An NQR line leaves out the hyperfine field of that order, which would split it.", "The remaining notes are on the crystal's structure and ground state.", "In our tests on five chlorides and bromides, the gap in r²SCAN with a U was up to 1.5 eV too narrow. We have tested no fluoride, whose gap may be several eV too narrow.", "r²SCAN+U can choose the wrong magnetic order, or give one to a crystal that really has none."], "caution": "Some of these results are doubtful; see the notes after them.", "structure": {"cell": {"a": 5.753, "b": 7.673, "c": 7.731, "beta": 90.62}, "sites": [["K", "4e", 0.4867, 0.1932, 0.2466], ["Mn", "2a", 0, 0, 0], ["Mn", "2c", 0, 0, 0.5], ["F", "4e", 0.0978, 0.5205, 0.2332], ["F", "4e", 0.1214, 0.2305, 0.0018], ["F", "4e", 0.2907, 0.5624, 0.9338], ["F", "4e", 0.2896, 0.5785, 0.5555]], "relaxed_in": "r²SCAN+U (U = 1.7 eV on Mn)", "starting_structure": "a measured one from the Crystallography Open Database"}, "values": {"sites": {"K": {"Vzz_1e21_V_per_m2": 1.55, "asymmetry": 0.65, "isotope": "39K", "quadrupole_coupling_size_MHz": 2.27, "highest_NQR_line_MHz": 1.21}, "Mn1": {"Vzz_1e21_V_per_m2": -2.56, "asymmetry": 0.53, "Vzz_axis": "at 88° to its shortest bond (to F)", "isotope": "55Mn", "quadrupole_coupling_size_MHz": 20.5, "highest_NQR_line_MHz": 5.85}, "Mn2": {"Vzz_1e21_V_per_m2": -1.81, "asymmetry": 0.95, "Vzz_axis": "at 88° to its shortest bond (to F)", "isotope": "55Mn", "quadrupole_coupling_size_MHz": 14.4, "highest_NQR_line_MHz": 3.85}, "F1": {"Vzz_1e21_V_per_m2": 10.9, "asymmetry": 0.08}, "F2": {"Vzz_1e21_V_per_m2": 10.4, "asymmetry": 0.09}, "F3": {"Vzz_1e21_V_per_m2": 10.7, "asymmetry": 0.12}, "F4": {"Vzz_1e21_V_per_m2": 10.8, "asymmetry": 0.13}}}, "ground_state": {"method": "r²SCAN+U", "program": "dft", "energy_above_hull_meV_per_atom": 0, "magnetic_order": "ferromagnetic", "kind_of_order_is_decided_in_this_method": false}, "notes_on_the_results": {"notes": ["By Löwdin's projections, Mn1's d orbitals hold 4.87 electrons, and dxy + dx²−y² − (dxz + dyz)/2 − dz² is −0.45, with z along the axis of Vzz; Mn2's d orbitals hold 4.87 electrons, and dxy + dx²−y² − (dxz + dyz)/2 − dz² is −0.45, with z along the axis of Vzz. These counts move charge from anions to cations, so they compare only between sites with like neighbours, and to about 0.03 electron. A positive imbalance makes Vzz more positive, but uneven p orbitals, which aren't counted, often outweigh it.", "Where the asymmetry is near 1, Vzz's sign and axis say little.", "The remaining notes are on the crystal's structure and ground state.", "The magnetic order is undecided, since the lowest states are too close to rank with confidence.", "The electrons with a U may settle in several states, and this is the lowest that a search found in this cell."]}, "run_times": {"this_property": ["r²SCAN+U single point with electric field gradients (24 atoms, 128 k-points, spin-polarised): 44 s on 16 vCPUs (AMD EPYC).", "r²SCAN+U single point (24 atoms, 128 k-points, spin-polarised): 55 s on 16 vCPUs (AMD EPYC).", "Together these used 26 vCPU-minutes."]}}